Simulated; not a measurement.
{"formula": "LaAuSi3", "space_group": "I4mm", "property": "orbital make-up of the electronic states", "method": {"name": "r²SCAN, with Löwdin's projections of the states", "program": "our DFT code", "known_error": "In our tests on 61 crystals, our DFT code and VASP agreed within 0.05 eV on a centre and 1 point on a share nine times in ten, but another choice of orbitals often changes a share by 10 to 60% of itself, and typically moves a centre by 0.1 eV, or by 0.3 for an early metal's d and 0.7 for a metal's p."}, "notes": ["Our DFT code projects the states on free atoms' orbitals, made orthogonal by Löwdin's method, and our own script averages over energy, so counts and shares are approximate.", "A shell's centre is the mean energy of the middle 80% of its filled states, over all its element's atoms, and its marks are the means around their 10% and 90% points. Its count includes its share of the bonds, so a formally empty shell has one too.", "Energies are from the Fermi level, and states are counted down to −12 eV, or −17 for La 5d and Si 3p. A shell may have gaps between its marks, so its centre is a mean and needn't be a level. Weight in a distant band can pull a mark far out, and the centre too.", "Densities of states are of both spins, and are converged to about 5%, except beside narrow peaks and in dips. Those at the Fermi level are averaged over about 0.1 eV, so beside a steep edge they take in its tail.", "The rest of the states lies in shells that aren't named, such as most elements' outer s, or in no orbital, as between the atoms. Most metals' empty p shells aren't projected on, so their neighbours' counts and shares take in part of that weight.", "The d shell of La is wide enough to take in part of the neighbours' states, so its weight in the filled states and at the Fermi level can be too high.", "The f shell of La is empty in the free atom, so its count is mixed in from other states, and its weight in the filled states and at the Fermi level depends much on the projection.", "These states are calculated without spin–orbit coupling, which would split Au 5d."], "values": {"filled_shells": {"La 5d": {"electrons_per_atom": 2.2, "centre_eV": -3.75, "lower_mark_eV": -9.4, "upper_mark_eV": -0.9}, "La 4f": {"electrons_per_atom": 0.2, "centre_eV": -2.06, "lower_mark_eV": -6.4, "upper_mark_eV": -0.3}, "Au 5d": {"electrons_per_atom": 9.4, "centre_eV": -6.47, "lower_mark_eV": -7.8, "upper_mark_eV": -4.6}, "Si 3p": {"electrons_per_atom": 2.8, "centre_eV": -4.33, "lower_mark_eV": -8.9, "upper_mark_eV": -1.2}}, "states_at_the_fermi_level_per_eV_per_atom": 0.29, "mean_states_per_eV_per_atom_in_ranges_from_the_fermi_level": {"−1.5 to 0 eV": 0.27, "−0.3 to 0 eV": 0.25, "0 to 0.3 eV": 0.38, "0 to 1.5 eV": 0.7}, "shares_at_the_fermi_level_percent": {"Si 3p": 40, "La 5d": 26, "La 4f": 8, "Au 5d": 5, "the rest": 22}, "states_at_the_fermi_level_per_eV_per_atom_of_its_element": {"La 5d": 0.37, "La 4f": 0.11, "Au 5d": 0.069, "Si 3p": 0.19}}, "structure": {"cell": {"a": 4.503, "c": 9.461}, "sites": [["La", "2a", 0, 0, 0], ["Au", "2a", 0, 0, 0.3666], ["Si", "2a", 0, 0, 0.6319], ["Si", "4b", 0, 0.5, 0.2439]], "relaxed_in": "r²SCAN", "starting_structure": "a calculated one from the Alexandria database"}, "ground_state": {"method": "r²SCAN", "program": "our DFT code", "energy_above_hull_meV_per_atom": 97, "magnetic_order": "none"}, "notes_on_the_results": {"notes": ["Within 1.5 eV of the Fermi level the density of states, per eV and atom and averaged over about 0.1 eV, is highest (1.52) at the upper end of that range. Within 1.5 eV of the Fermi level it is lowest (0.21) at −0.65 eV."]}, "run_times": {"this_property": ["Our DFT code, r²SCAN single point with density of states (5 atoms, 9×9×9 k-mesh, 16×16×16 k-mesh for the density of states): 43 s on 4 vCPUs (AMD EPYC)."]}}